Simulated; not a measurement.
{"formula": "C12H8Cl3NO2S", "space_group": "P-1", "property": "effective masses", "method": {"name": "r²SCAN+rVV10 without spin–orbit coupling or phonons, as the bare bands' conductivity masses, averaged over each edge's carriers at 300 K", "program": "The DFT code and BoltzTraP2 26.3.1"}, "notes": ["A carrier's mass is the harmonic mean over directions.", "The distance to the next band is the least at one k-point, among the states within 0.1 eV of the edge.", "Coordinates of k are in the reciprocal axes of the conventional cell.", "The remaining notes are on the crystal's structure and ground state.", "In a crystal of molecules, the gap in r²SCAN+rVV10 was typically 35 to 45% narrower than by G₀W₀ in our tests."], "caution": "Some of these results are doubtful; see the notes after them.", "structure": {"cell": {"a": 6.258, "b": 10.228, "c": 11.288, "alpha": 68.95, "beta": 78.7, "gamma": 77.91}, "sites": [["C", "2i", 0.0128, 0.2929, 0.0126], ["C", "2i", 0.0379, 0.7624, 0.1706], ["C", "2i", 0.0434, 0.9616, 0.6485], ["C", "2i", 0.064, 0.2995, 0.3263], ["C", "2i", 0.0917, 0.7736, 0.0425], ["C", "2i", 0.1237, 0.3177, 0.7552], ["C", "2i", 0.1528, 0.7268, 0.6341], ["C", "2i", 0.1725, 0.0655, 0.3144], ["C", "2i", 0.1765, 0.3711, 0.9377], ["C", "2i", 0.2061, 0.8565, 0.6231], ["C", "2i", 0.2281, 0.1955, 0.2995], ["C", "2i", 0.2337, 0.3847, 0.8084], ["H", "2i", 0.0346, 0.7156, 0.8879], ["H", "2i", 0.0834, 0.064, 0.6365], ["H", "2i", 0.1246, 0.8119, 0.2128], ["H", "2i", 0.1063, 0.4011, 0.3152], ["H", "2i", 0.2614, 0.4231, 0.9788], ["H", "2i", 0.3236, 0.5998, 0.5229], ["H", "2i", 0.3749, 0.8758, 0.591], ["H", "2i", 0.3952, 0.2172, 0.2657], ["O", "2i", 0.3948, 0.588, 0.3479], ["O", "2i", 0.4963, 0.5498, 0.8024], ["N", "2i", 0.324, 0.6226, 0.6038], ["S", "2i", 0.4371, 0.4919, 0.7169], ["Cl", "2i", 0.1774, 0.3355, 0.5945], ["Cl", "2i", 0.2949, 0.8725, 0.951], ["Cl", "2i", 0.379, 0.9312, 0.2906]], "relaxed_in": "r²SCAN+rVV10", "starting_structure": "a measured one from the Crystallography Open Database"}, "values": {"electron_mass_mₑ": 5.4, "electron_masses_by_direction_mₑ": {"at 17° from [10−1]": 3.3, "at 18° from b": 5.7, "at 16° from [1−11]": 13}, "electron_density_of_states_mass_mₑ": 5.3, "effective_density_of_conduction_states_at_300_K_per_cm3": 3.1e+20, "conduction_bottom_at": "zone-boundary point k = (0.5, 0, 0)", "distance_to_the_next_conduction_band_eV": 0.0, "hole_mass_mₑ": 8.0, "hole_masses_by_direction_mₑ": {"at 15° from the normal to the ab plane": 4.8, "at 27° from [1−10]": 7.1, "at 5° from [110]": 36}, "hole_density_of_states_mass_mₑ": 9.3, "effective_density_of_valence_states_at_300_K_per_cm3": 7.1e+20, "valence_top_at": "zone-boundary point k = (0, 0, 0.5)", "distance_to_the_next_valence_band_eV": 0.0}, "ground_state": {"method": "r²SCAN+rVV10", "program": "dft", "energy_above_hull_meV_per_atom": 303, "magnetic_order": "none"}, "notes_on_the_results": {"notes": ["HSE06 puts the valence top at zone-boundary point k = (0.5, 0, 0), so the holes' masses may differ from these.", "The remaining notes are on the crystal's structure and ground state.", "Its volume ends 8% smaller than in the measured structure from which it began. The calculation leaves out thermal and zero-point expansion."], "on_the_method": {"known_error": "We have no test on crystals of molecules or on bands as narrow as its electrons' and holes', whose masses depend strongly on the functional, and whose real carriers often hop as small polarons."}}, "run_times": {"this_property": ["r²SCAN+rVV10 single point with band energies, 5 runs (54 atoms, 16 k-points): from 14 s (bands at 50 k-points) to 87 s (bands at 320 k-points) on 16 vCPUs, summing to 4.6 min.", "BoltzTraP2, band interpolation and Boltzmann transport (54 atoms, 10 bands, 434 irreducible k-points): 7 s on 4 vCPUs (AMD EPYC).", "Together these used 74 vCPU-minutes."]}}